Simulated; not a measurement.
{"formula": "LiLaP4O12", "space_group": "C2/c", "property": "Seebeck coefficient against doping and temperature", "of": {"carriers": "holes"}, "method": {"name": "Boltzmann equation at a constant relaxation time, on HSE06's bands with spin–orbit coupling, as our own script fitted them to its levels and r²SCAN's", "program": "The DFT code and BoltzTraP2 26.3.1", "known_error": "In our only tests with gaps over 1 eV in r²SCAN, on three oxides and TiCoSb, whose gaps reach 2.2 eV, it fell short of all 14 measured coefficients, typically by a third."}, "notes": ["BoltzTraP2 interpolated the bands from 42 k-points that symmetry leaves distinct, and misses further points near the edges by about 3 meV.", "Each mass is that of one parabolic band with as many holes and the same conductivity or Seebeck coefficient.", "The values without an axis are for grains of all orientations side by side. In so low a symmetry the axes are the conductivity's principal ones, which are found anew at each doping and temperature.", "While one sign of carrier conducts, the coefficient depends on how the relaxation time changes with energy, and not on its length. The second set of values has scattering in proportion to the density of states, which in doped crystals missed measurements by more, nearly always falling short, and sometimes had the wrong sign.", "Doping only moves the Fermi level in the static crystal's bands, which is crude at 10²¹ per cm³. Phonon drag and polarons are left out, and whether the crystal can be so doped or so heated isn't calculated.", "The remaining notes are on the crystal's structure and ground state.", "The gap in r²SCAN is typically 20 to 30% too narrow, by our tests."], "caution": "Some of these results are doubtful; see the notes after them.", "structure": {"cell": {"a": 16.601, "b": 7.11, "c": 9.929, "beta": 126.52}, "sites": [["Li", "4e", 0, 0.1987, 0.25], ["La", "4e", 0, 0.6968, 0.25], ["P", "8f", 0.1389, 0.0618, 0.1658], ["P", "8f", 0.15, 0.3353, 0.5965], ["O", "8f", 0.0657, 0.0089, 0.2012], ["O", "8f", 0.076, 0.3926, 0.4177], ["O", "8f", 0.115, 0.2237, 0.0529], ["O", "8f", 0.1312, 0.3834, 0.7211], ["O", "8f", 0.1622, 0.1121, 0.5927], ["O", "8f", 0.2431, 0.093, 0.346]], "relaxed_in": "r²SCAN", "starting_structure": "a measured one from the Crystallography Open Database"}, "values": {"net_doping_per_cm3": [1e+18, 1e+19, 1e+20, 1e+21], "seebeck_coefficient_microvolt_per_K": {"300 K": [820, 622, 424, 225], "600 K": [871, 672, 474, 275], "900 K": [897, 699, 500, 301]}, "seebeck_coefficient_with_scattering_by_density_of_states_microvolt_per_K": {"300 K": [820, 622, 424, 231], "600 K": [881, 683, 484, 286], "900 K": [908, 710, 511, 312]}, "seebeck_coefficient_by_axis_microvolt_per_K": {"best conducting": {"300 K": [802, 603, 405, 205], "600 K": [864, 666, 467, 267], "900 K": [888, 689, 491, 291]}, "second": {"300 K": [833, 634, 436, 235], "600 K": [862, 664, 465, 268], "900 K": [894, 696, 497, 299]}, "third": {"300 K": [833, 635, 437, 244], "600 K": [891, 693, 495, 296], "900 K": [913, 714, 516, 317]}}, "conductivity_over_relaxation_time_1e18_per_ohm_m_s": {"300 K": [0.00076, 0.0076, 0.075, 0.7], "600 K": [0.00054, 0.0054, 0.054, 0.52], "900 K": [0.00044, 0.0044, 0.044, 0.43]}, "conductivity_over_relaxation_time_by_axis_1e18_per_ohm_m_s": {"best conducting": {"300 K": [0.00092, 0.0092, 0.091, 0.83], "600 K": [0.00061, 0.0061, 0.061, 0.59], "900 K": [0.00048, 0.0048, 0.048, 0.46]}, "second": {"300 K": [0.00084, 0.0084, 0.084, 0.81], "600 K": [0.00058, 0.0058, 0.058, 0.56], "900 K": [0.00046, 0.0046, 0.046, 0.45]}, "third": {"300 K": [0.00051, 0.0051, 0.05, 0.47], "600 K": [0.00043, 0.0043, 0.043, 0.42], "900 K": [0.00038, 0.0038, 0.038, 0.37]}}, "fermi_level_below_the_valence_band_top_eV": {"300 K": [-0.2, -0.14, -0.08, -0.02], "600 K": [-0.44, -0.33, -0.21, -0.08], "900 K": [-0.7, -0.52, -0.34, -0.16]}, "conductivity_mass_in_electron_masses": {"300 K": [37, 37, 38, 40], "600 K": [52, 52, 52, 54], "900 K": [64, 64, 64, 66]}, "seebeck_mass_in_electron_masses": {"300 K": [13, 13, 13, 12], "600 K": [9.3, 9.3, 9.2, 9.0], "900 K": [7.6, 7.6, 7.6, 7.4]}, "highest_power_factor_over_relaxation_time_1e10_W_per_m_K2_s": {"300 K": 3.6, "600 K": 3.9, "900 K": 3.9}, "doping_at_that_power_factor_per_cm3": {"300 K": 1e+21, "600 K": 1e+21, "900 K": 1e+21}, "seebeck_coefficient_at_that_power_factor_microvolt_per_K": {"300 K": 225, "600 K": 275, "900 K": 301}, "gap_of_these_bands_eV": 8.15}, "ground_state": {"method": "r²SCAN", "program": "dft", "energy_above_hull_meV_per_atom": 0, "magnetic_order": "none"}, "notes_on_the_results": {"notes": ["The holes are so heavy that they may hop rather than move in bands, which the calculation assumes.", "The bands are r²SCAN's, corrected by a fit to HSE06's own levels at 42 k-points. Near the edges the fit misses a point that is left out of it by about 25 meV, on average.", "The bands have a gap of 8.15 eV, against a gap of 6.13 eV in r²SCAN with spin–orbit coupling. HSE06 places f bands only roughly, so these results would be unreliable if the narrow f bands of La lay near a band edge, which this calculation doesn't tell.", "Within 0.3 eV of their top, the valence bands have maxima at Γ (one valley), at the zone-boundary point k = (0, 0, 0.5) (one valley, 0.01 eV lower), at a point near k = (0.67, 0, 0.25) (one valley, 0.06 eV lower), at the zone-boundary point k = (1, 0, −0.5) (one valley, 0.09 eV lower) and further off at other points. Here k is in the reciprocal axes of the conventional cell. Near the conduction band's bottom the fit misses one of HSE06's own levels by 73 meV. Valleys with a barrier of under 15 meV between them count as one.", "The highest power factor is sought among the dopings of 10¹⁷ to 10²¹ per cm³ that give the coefficient the carriers' own sign, and leave the Fermi level within 0.5 eV of the gap. At 300, 600 and 900 K it is still rising at one of those limits."]}, "run_times": {"this_property": ["r²SCAN+SOC single point with band energies, 5 runs (36 atoms, 24 k-points): from 12 s (bands at 6 k-points) to 70 s (bands at 32 k-points) on 16 vCPUs, summing to 2.8 min.", "Gaussian-process model of a hybrid's correction to the bands, 4 runs: 1 to 2 s each on 4 vCPUs (AMD EPYC), summing to 6 s.", "HSE06+SOC single point with band energies, 7 runs (36 atoms, 12 k-points, light settings): from 61 s (bands at 4 k-points) to 3.4 min (bands at 6 k-points) on 32 vCPUs, summing to 11 min.", "BoltzTraP2, band interpolation and Boltzmann transport (36 atoms, 35 bands, 42 irreducible k-points): 7 s on 4 vCPUs (AMD EPYC).", "BoltzTraP2, band interpolation and search for valleys (36 atoms, 35 bands, 42 irreducible k-points): 3 s on 4 vCPUs (AMD EPYC).", "Together these used 6.6 vCPU-hours."]}}